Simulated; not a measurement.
{"material": "Pb", "structure_type": "space group Fm-3m", "space_group": "Fm-3m (225)", "method": "Plane-wave PAW DFT, on a perfect, fully ordered crystal. r²SCAN, PBEsol and RPBE each relaxed it at 0 K within its space group, and searched its primitive cell for a lower electronic or magnetic state. Each keeps its own lattice. The main method is r²SCAN, whose lattice and moments any further method takes, with no such search. Spin–orbit coupling is left out unless it's named. Each film or square line is a flawless single crystal at 295 K, with the bulk's bands, and with walls that are assumed to scatter every electron diffusely. Grain boundaries, liners, surface states and confinement are left out, so the narrowest widths only show that model's limit. It's solved in the relaxation-time approximation, in which each state takes the transport time of the nearest patch of the Fermi surface in the bulk's full Boltzmann solution for scattering by phonons. A mean is over 192 evenly spread orientations, as for long grains in series.", "lab_check": "This model passed its lab check on elemental metals' films. With diffuse faces the main method differed from 16 measured rises in resistivity of thin single-crystal films, of 6 elemental metals and nearly all from one laboratory, by 39% on average (12 too low), where our limit for passing is 50%, and gave about half of the one magnet's. It differed from 12 less certain values by a factor of 1.5 on average. An earlier study of this model missed a stricter limit on more films. Lines are unchecked. No compound has a firm check.", "conventional_cell_by_method": {"r²SCAN": {"a_A": 4.9944}, "PBEsol": {"a_A": 4.9341}, "RPBE": {"a_A": 5.1057}}, "primitive_cell_in_r²SCAN": {"vectors_A": [[0.0, 2.4972, 2.4972], [2.4972, 0.0, 2.4972], [2.4972, 2.4972, 0.0]], "fractional_sites": [["Pb", 0.0, 0.0, 0.0]]}, "doubts": ["Some of these results are doubtful; see the notes after them."], "largest_difference_from_a_fuller_solution_on_the_Cartesian_axes_at_5_to_20_nm_percent": {"r²SCAN": 0.3, "PBEsol": 0.5, "RPBE": 0.5}, "widths_nm": [2, 3, 4, 5, 7, 10, 15, 20, 30, 50], "mean_resistivity_uohm_cm": {"r²SCAN": {"bulk": 17.8, "film": [37.9, 31.5, 28.2, 26.1, 23.7, 21.9, 20.4, 19.7, 19.1, 18.6], "line": [58.4, 44.9, 38.1, 34.0, 29.3, 25.7, 22.9, 21.6, 20.3, 19.3]}, "PBEsol": {"bulk": 11.0, "film": [29.4, 23.7, 20.7, 18.8, 16.6, 14.9, 13.5, 12.8, 12.2, 11.7], "line": [49.7, 36.9, 30.4, 26.5, 22.0, 18.6, 15.9, 14.6, 13.3, 12.4]}, "RPBE": {"bulk": 15.8, "film": [36.8, 30.2, 26.7, 24.6, 22.0, 20.1, 18.6, 17.8, 17.1, 16.6], "line": [58.8, 44.6, 37.4, 33.0, 28.0, 24.2, 21.3, 19.8, 18.4, 17.3]}}, "least_and_most_of_the_orientations_tried_in_r²SCAN_uohm_cm": {"film": {"5 nm": [22.0, 29.1], "10 nm": [20.0, 23.3], "20 nm": [18.9, 20.4]}, "line": {"5 nm": [28.0, 37.2], "10 nm": [23.2, 27.5], "20 nm": [20.6, 22.5]}}, "by_top_face_in_r²SCAN_uohm_cm": {"(001), with the current along [110]": {"film": {"5 nm": 29.1, "10 nm": 23.3, "20 nm": 20.4}, "line": {"5 nm": 34.8, "10 nm": 25.8, "20 nm": 21.5}}, "(001), with the current at right angles to [110]": {"film": {"5 nm": 29.1, "10 nm": 23.3, "20 nm": 20.4}, "line": {"5 nm": 34.8, "10 nm": 25.8, "20 nm": 21.5}}, "(110), with the current along [1-10]": {"film": {"5 nm": 22.0, "10 nm": 20.0, "20 nm": 18.9}, "line": {"5 nm": 34.8, "10 nm": 25.8, "20 nm": 21.5}}, "(110), with the current at right angles to [1-10]": {"film": {"5 nm": 25.3, "10 nm": 21.8, "20 nm": 19.8}, "line": {"5 nm": 36.3, "10 nm": 26.8, "20 nm": 22.0}}, "(111), with the current along [10-1]": {"film": {"5 nm": 26.5, "10 nm": 21.9, "20 nm": 19.7}, "line": {"5 nm": 35.4, "10 nm": 26.3, "20 nm": 21.9}}, "(111), with the current at right angles to [10-1]": {"film": {"5 nm": 26.5, "10 nm": 21.9, "20 nm": 19.7}, "line": {"5 nm": 32.9, "10 nm": 25.1, "20 nm": 21.3}}}, "no_result": {"r²SCAN with spin–orbit coupling": "Its harmonic phonons have imaginary modes, of up to 1.5i meV, beside which the resistivity has no converged value. With any such modes left out, the bulk's mean came to 43.9 µΩ cm at 295 K, which may be far off."}, "mean_resistivity_of_a_10_nm_line": {"range_across_methods_as_percent_of_their_mean": 31.0, "over_copper's_in_the_same_functional": {"r²SCAN": 3.16, "PBEsol": 2.32, "RPBE": 2.79}}, "mean_resistivity_of_a_5_nm_line": {"range_across_methods_as_percent_of_their_mean": 24.0, "over_copper's_in_the_same_functional": {"r²SCAN": 2.34, "PBEsol": 1.85, "RPBE": 2.14}}, "notes_on_the_results": {"doubts": ["In r²SCAN and r²SCAN with spin–orbit coupling the program warned that its phonons hadn't converged with their meshes.", "Its lattice has imaginary harmonic phonons at 295 K in r²SCAN with spin–orbit coupling, of up to 1.5i meV. Whether the real crystal keeps this structure wasn't calculated."]}, "run_times": ["r²SCAN relaxation of the crystal, with a search for lower electronic states, in the DFT code (1 atoms): 26 s on 32 vCPUs (Intel Xeon).", "PBEsol relaxation of the crystal, with a search for lower electronic states, in the DFT code (1 atoms): 20 s on 32 vCPUs (Intel Xeon).", "RPBE relaxation of the crystal, with a search for lower electronic states, in the DFT code (1 atoms): 10 s on 32 vCPUs (Intel Xeon).", "r²SCAN phonons and phonon-limited resistivity, in the DFT code (1 atoms): 35 s on one H100.", "PBEsol phonons and phonon-limited resistivity, in the DFT code (1 atoms): 22 s on one H100.", "RPBE phonons and phonon-limited resistivity, in the DFT code (1 atoms): 24 s on one H100.", "r²SCAN with spin–orbit coupling phonons and phonon-limited resistivity, in the DFT code (1 atoms): 34 s on one H100."]}